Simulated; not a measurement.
{"title": "HBr splitting its H–Br bond, from starts over Ti and NH, on TiN(111), with a full layer of NH in the places of the next N", "sort": "an etchant's dissociation", "process": "chemical etching, by neutral molecules or atoms in a vacuum, with no ions, light or solvent", "equation": "*NH + HBr(g) → Br (held as an anion, with a Bader charge of -0.7, near the surface but with no covalent bond to it) + *NH–H", "notation": "A star marks an atom that is bound to the rest of the solid, a dot a dangling bond, and (g) one molecule or atom in the gas.", "surface": "TiN(111), with a full layer of NH in the places of the next N.", "molecules": ["HBr, hydrogen bromide"], "series": [{"series": "A molecule parts over two of the surface's atoms (the proton's relay: none; the surface: TiN(111), with a full layer of NH in the places of the next N; the atoms to which its halves are drawn: Ti and NH)", "what_changes": "the etchant", "here": "HBr"}, {"series": "A molecule parts over two of the surface's atoms (the etchant: HBr; the proton's relay: none; the atoms to which its halves are drawn: a cation and NH)", "what_changes": "the surface and its site", "here": "TiN(111), with a full layer of NH in the places of the next N; Ti and NH"}], "method": {"slab": "The slab was cut from the bulk crystal, with 7 atomic layers, of which 4 are Ti. The lowest 3 are held at the bulk's places. A held layer of O covers its back. For this record DFT relaxed all but the 48 held atoms of the slab's 120 (Ti₄₈N₄₈H₁₂O₁₂), in a periodic cell of 10.35 by 10.35 Å at 120° (0.93 nm²) that is 25 Å high.", "dft": "Plane-wave PAW DFT, with a cutoff of 540 eV (around which the plane waves fade out), a 3×3 mesh of k-points shifted from Γ by 0.5 and 0.5 of a step, Gaussian smearing of 0.2 eV and a dipole correction. Each gas is one molecule in a box, at the same cutoff. Structures were converged on r²SCAN+rVV10's own forces, to 0.03 eV/Å unless a doubt says otherwise, by our optimiser, in which a learned potential only chooses the next point. Each energy is then a single point with a search for lower electronic states, magnetic ones included. The values in rev-vdW-DF2 and RPBE are such single points on r²SCAN+rVV10's structures, and not those methods' own minima or saddles. RPBE has no dispersion term, so can put a state that dispersion binds, as it does a large adsorbed molecule, far too high.", "search": "Paths were searched with the potential PET-MAD (PET-MAD-S 1.6, learned from r²SCAN without spin), with D3(BJ) added. From 6 choices of reacting atoms it relaxed 154 poses with the bonds half made, tried to climb from 4 of them to saddles, and drove the bonds from 16 other starts, and found 18 paths, repeats included. The choices were of these sorts: over two bonded atoms; over two atoms that aren't bonded. 2 of the lowest paths were then tried in DFT. The record gives one that runs downhill from the gas if there is one, and otherwise the lowest, preferring those without side reactions. A lower path, or another reaction altogether, may exist. Any barrier between the gas and the path's start wasn't searched for in DFT. Beside those counts, a second search from 24 new starts, with another learned potential, offered DFT two further paths.", "zero_point_terms": "They are harmonic, from the vibrations of 17 atoms at and around the reacting bonds, with all the others held."}, "known_errors": ["This sort of step hasn't been checked against measurements. Where 17 saddles from the same search were set against experiments, mostly for small molecules on silicon and metals, r²SCAN+rVV10's energy from the gas was off by 0.38 eV on average (70% of their mean size), and too low in 16. In a related check of 14 measured bonds of H, O, Cl and I atoms to metals, r²SCAN+rVV10 overbound by a mean 12% (28% in the four with a halogen), where RPBE erred by 5%.", "In a random 44 steps with a whole barrier, a harder search from another seed moved that by a mean 0.04 eV (3%), and lowered no highest saddle by over 0.05 eV, but in two it found only a barrier 0.3 or 0.5 eV (5 or 48%) higher. Of eight with a partial or stray path, it lowered one by 1.05 eV (75% of those barriers' mean). Of 11 with no barrier, it gave a saddle in one. ", "Energies are electronic ones, extrapolated to no smearing, with no zero-point, thermal or entropy terms and no spin–orbit coupling. They hold for this slab and coverage, and the slab's size wasn't varied for this case."], "doubts": ["The full, ordered layer is an idealised ending."], "reacting_bonds": {"mechanism_searched": "The molecule's Br is drawn towards Ti, but may end elsewhere. Its H goes to NH.", "site_and_mechanism": "over two atoms that aren't bonded", "bonds_to_form": ["N107–H122"], "bonds_to_break": ["Br121–H122"], "pairs_that_the_search_drew_together": ["Ti73–Br121"]}, "outcome": "No barrier was found along this path. DFT followed it downhill to the reacted state. It starts 0.37 eV below the reactants apart, with the gas's nearest atom 2.0 Å from one of the surface's. That took a rough scan of the bonds' lengths out of a shallow minimum, which rose by no more than 0.01 eV.", "values": [{"quantity": "barrier from the path's start to its end", "definition": "No saddle was found, in r²SCAN+rVV10. The other methods didn't test that.", "eV": {"r²SCAN+rVV10": 0.0}}, {"quantity": "adsorption energy", "definition": "The energy of the path's start less that of the reactants apart. It's negative where the gas binds, before it reacts. Only places near the reacting sites were searched.", "eV": {"r²SCAN+rVV10": -0.37, "rev-vdW-DF2": -0.32, "RPBE": 0.05}, "agreement": "The slab's 2 methods with dispersion agree on the sign, and span 0.05 eV, or 14% of r²SCAN+rVV10's value. RPBE, without dispersion, has the opposite sign to r²SCAN+rVV10.", "zero_point_term_to_add_eV": {"r²SCAN+rVV10": 0.03}}, {"quantity": "reaction energy", "definition": "The energy of the path's end less that of the reactants apart. It's negative where the step releases energy. The product is the minimum in which this path ends, and may not be the lowest.", "eV": {"r²SCAN+rVV10": -1.0, "rev-vdW-DF2": -0.89, "RPBE": -0.49}, "agreement": "The slab's 2 methods with dispersion agree on the sign, and span 0.11 eV, or 11% of r²SCAN+rVV10's value. RPBE, without dispersion, has the same sign as r²SCAN+rVV10.", "zero_point_term_to_add_eV": {"r²SCAN+rVV10": 0.15}}], "states": {"about": "All of these are r²SCAN+rVV10's, unless a key names another method. An atom's number is its place in the cell, and a bonded neighbour is any atom within about 1.3 times the sum of the covalent radii, which at a saddle can be a mere contact. Energies count from the surface before the step, with any arriving gas far away. Stiff vibrations are the harmonic ones above 1300 cm⁻¹, of the atoms around the reacting bonds alone. Where a molecule has no bound empty level, its LUMO is a state of its box. A d band's centre is taken from 10 eV below the Fermi level to 5 eV above. The dipole is the whole cell's, and is positive where its positive end is on top.", "in_order": [{"state": "the surface before the step", "is": "a minimum", "stiff_vibrations_per_cm": [3511, 3511, 3515, 3516], "bonded_neighbours_Å": {"Ti73": "N105 2.03, N85 2.03, N103 2.03, N61 2.12, N70 2.12, N72 2.12", "N107": "H108 1.01, Ti75 2.03, Ti76 2.03, Ti84 2.03"}, "bader_charges_e": {"Ti73": 2.0, "N107": -1.45}, "work_function_eV": 2.49, "d_band_centres_from_the_fermi_level_eV": {"Ti73": 0.73}, "dipole_e_Å": 1.76}, {"state": "the arriving gas", "is": "a molecule of HBr", "lengths_Å": {"Br121–H122": 1.42}, "stiff_vibrations_per_cm": [2637], "bonded_neighbours_Å": {"Br121": "H122 1.42", "H122": "Br121 1.42"}, "bader_charges_e": {"Br121": -0.13, "H122": 0.13}, "homo_lumo_gap_eV": {"r²SCAN+rVV10": 6.8}}, {"state": "the path's start", "is": "a minimum", "energy_eV": -0.37, "lengths_Å": {"N107–H122": 2.37, "Br121–H122": 1.45, "Ti73–Br121": 4.48}, "stiff_vibrations_per_cm": [2321, 3511, 3514, 3517, 3519], "bonded_neighbours_Å": {"Ti73": "N105 2.03, N85 2.03, N103 2.03, N72 2.12, N61 2.13, N70 2.13", "N107": "H108 1.01, Ti84 2.03, Ti76 2.03, Ti75 2.05", "Br121": "H122 1.45", "H122": "Br121 1.45"}, "bader_charges_e": {"Ti73": 2.0, "N107": -1.46, "Br121": -0.25, "H122": 0.22, "sum over the atoms from the gas": -0.03}, "work_function_eV": 3.07, "dipole_e_Å": 1.46}, {"state": "the path's end", "is": "a minimum", "energy_eV": -1.0, "lengths_Å": {"N107–H122": 1.05, "Br121–H122": 2.27, "Ti73–Br121": 4.15}, "stiff_vibrations_per_cm": [1565, 2903, 3082, 3157, 3370, 3474], "bonded_neighbours_Å": {"Ti73": "N85 2.02, N103 2.02, N105 2.04, N61 2.11, N70 2.11, N72 2.12", "N107": "H108 1.03, H122 1.05, Ti76 2.14, Ti84 2.14, Ti75 2.30", "Br121": "none", "H122": "N107 1.05"}, "bader_charges_e": {"Ti73": 2.0, "N107": -1.45, "Br121": -0.72, "H122": 0.45, "sum over the atoms from the gas": -0.27}, "work_function_eV": 4.79, "dipole_e_Å": 0.58}]}, "structures": {"about": "Positions in Å of the reacting groups and the atoms that hold them, with the vacuum along +z. The minima and saddles are r²SCAN+rVV10's. The slab is periodic in its plane, so two bonded atoms may be printed a cell apart.", "the path's start": "N61 -3.45 8.96 13.05; N70 -6.04 7.47 13.05; N72 -3.45 5.97 13.07; Ti73 -4.31 7.47 14.30; Ti75 -1.72 2.98 14.26; Ti76 -1.73 5.97 14.30; Ti84 -4.31 4.48 14.30; N85 -2.58 7.47 15.36; N103 -5.18 5.97 15.36; N105 -5.17 8.96 15.36; N107 -2.58 4.47 15.36; H108 -2.49 4.30 16.35; Br121 -3.42 5.99 18.43; H122 -3.38 6.00 16.99", "the path's end": "N61 -3.45 8.96 13.04; N70 -6.04 7.47 13.04; N72 -3.44 5.96 13.04; Ti73 -4.31 7.47 14.26; Ti75 -1.70 2.95 14.22; Ti76 -1.70 6.01 14.27; Ti84 -4.35 4.48 14.27; N85 -2.59 7.47 15.32; N103 -5.17 5.98 15.32; N105 -5.17 8.95 15.35; N107 -2.63 4.58 15.55; H108 -2.18 3.88 16.15; Br121 -3.63 6.32 18.19; H122 -3.01 5.19 16.31"}, "run_times": ["search for the step's paths with the learned potential PET-MAD and D3(BJ) (122 atoms): 574 s on 16 vCPUs (Intel Xeon).", "starts for a second search with the learned potential PET-MAD and D3(BJ) (122 atoms): 256 s on 8 vCPUs (AMD EPYC).", "searches for saddles and their ends with a learned potential, and not DFT (122 atoms): 11 s on one shared H100.", "single points on a second search's paths with the learned potential PET-MAD and D3(BJ) (122 atoms): 53 s on 4 vCPUs (AMD EPYC).", "r²SCAN+rVV10 relaxation, with the learned potential PET-MAD choosing the steps, 2 runs (120 to 122 atoms): 103 to 512 s each on 16 vCPUs (AMD EPYC).", "r²SCAN+rVV10 single point, with a search for lower electronic states, 4 runs (120 to 122 atoms): 448 to 511 s each on 16 vCPUs (AMD EPYC).", "r²SCAN+rVV10 relaxation of a molecule in the DFT code, with the learned potential PET-MAD choosing the steps (2 atoms): 13 s on 8 vCPUs (AMD EPYC).", "r²SCAN+rVV10 single point of a molecule in the DFT code, with a search for lower electronic states (2 atoms): 16 s on 8 vCPUs (AMD EPYC).", "r²SCAN+rVV10 search for saddles and their ends in the DFT code, with the learned potential PET-MAD choosing the steps (122 atoms): 1,520 s on 16 vCPUs (AMD EPYC).", "rev-vdW-DF2 single point of a molecule in the DFT code, with a search for lower electronic states (2 atoms): 11 s on 8 vCPUs (AMD EPYC).", "RPBE single point of a molecule in the DFT code, with a search for lower electronic states (2 atoms): 6 s on 8 vCPUs (AMD EPYC).", "rev-vdW-DF2 single point, with a search for lower electronic states (120 atoms): 301 s on 16 vCPUs (AMD EPYC).", "RPBE single point, with a search for lower electronic states (120 atoms): 319 s on 16 vCPUs (AMD EPYC).", "rev-vdW-DF2 single points on 2 structures in the DFT code, with a search for lower electronic states (122 atoms): 513 s on 16 vCPUs (AMD EPYC).", "RPBE single points on 2 structures in the DFT code, with a search for lower electronic states (122 atoms): 537 s on 16 vCPUs (AMD EPYC).", "r²SCAN+rVV10 force constants by finite differences in the DFT code, 3 runs (120 to 122 atoms): 2,596 to 2,992 s each on 16 vCPUs (AMD EPYC).", "r²SCAN+rVV10 force constants by finite differences in the DFT code (2 atoms): 20 s on 8 vCPUs (AMD EPYC)."]}